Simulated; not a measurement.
{"formula": "AgMnOS", "space_group": "P4/nmm", "property": "altermagnetism and spin splitting", "method": {"name": "r²SCAN", "program": "dft", "known_error": "Its classing of a given order agreed with a second analysis for all 137 antiferromagnets in our tests, so it is as sure as the calculated order and structure."}, "notes": ["These values belong to the calculated collinear order, which may well not be the real one, and another order would have others.", "The remaining notes are on the crystal's structure and ground state.", "Without a U, r²SCAN can turn an insulating sulfide or selenide with moments into a metal, as r²SCAN did GaV₄S₈ in our tests, though most such metals had no gap in HSE06 either.", "r²SCAN can give a metal moments that are too large, or that the real one lacks, and can choose the wrong order."], "values": {"is_altermagnet": false, "largest_spin_moment_within_a_sphere_μB": 3.61}, "structure": {"origin_choice": 2, "cell": {"a": 3.721, "c": 9.369}, "sites": [["Ag", "2c", 0.25, 0.25, 0.3543], ["Mn", "2c", 0.25, 0.25, 0.9216], ["O", "2a", 0.75, 0.25, 0], ["S", "2c", 0.25, 0.25, 0.6671]], "relaxed_in": "r²SCAN", "starting_structure": "a calculated one from the Open Quantum Materials Database"}, "ground_state": {"method": "r²SCAN", "program": "dft", "energy_above_hull_meV_per_atom": 88, "magnetic_order": "antiferromagnetic"}, "notes_on_the_results": {"notes": ["In the calculated order, spins are parallel out to 8.03 Å, and opposed in 1/3 of the Mn–Mn pairs at 8.32 Å and in all at 9.37 Å. The real crystal's pattern can be another.", "It isn't an altermagnet, since a translation takes one spin's atoms to the other's, which makes the two spins' bands the same at every k-point. None of the orders that were searched is one."]}}